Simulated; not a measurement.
{"material": "amorphous Sb₃₄Ge₅Se₅₆S₅", "nominal_atomic_percent": {"Ge": 5.0, "S": 5.0, "Sb": 34.0, "Se": 56.0}, "how_its_cells_were_made": "A learned potential (a NEP) cooled 6 melts of about 100 atoms (starting temperature 1200 K) at 0.7 K/ps, under 0.3 GPa, and another, PET-MAD, annealed them. VASP, in r²SCAN+rVV10 without spin, then relaxed each glass's atoms and volume at 0 K. The melts were cooled under a load, which was chosen to bring six trial glasses near their measured densities. So fast a quench leaves more disorder than a real glass has, and the composition may really crystallise or unmix.", "cell": "Number 2 of 6. One cell's values scatter about the glass's.", "atoms_in_the_cell": {"Ge": 5, "S": 5, "Sb": 34, "Se": 56}, "structure": {"method": "A learned potential's quench, last relaxed in r²SCAN+rVV10 by our DFT code.", "cubic_cell_side_angstrom": 14.552, "positions_angstrom": {"Ge": [[6.61, 5.81, 5.91], [8.47, 6.52, 8.92], [14.03, 7.76, 6.38], [5.73, 2.31, 0.78], [10.0, 7.08, 1.01]], "S": [[6.87, 5.9, 3.7], [6.77, 9.68, 3.13], [6.48, 6.12, 9.86], [10.58, 1.94, 11.92], [12.12, 12.97, 5.33]], "Sb": [[7.4, 9.65, 0.77], [9.16, 3.88, 11.33], [13.52, 0.4, 13.26], [8.38, 11.01, 9.82], [14.55, 2.81, 6.72], [7.61, 11.98, 3.58], [5.18, 12.71, 7.65], [0.57, 11.95, 4.84], [2.52, 3.62, 10.77], [1.35, 6.24, 3.87], [10.19, 13.01, 6.92], [0.75, 9.32, 9.13], [12.95, 6.87, 13.26], [3.49, 9.68, 5.86], [5.92, 1.53, 11.9], [13.25, 1.86, 9.88], [11.93, 6.84, 9.63], [11.49, 11.86, 12.36], [13.46, 14.53, 2.73], [11.42, 10.89, 4.15], [5.36, 8.27, 9.23], [4.42, 13.57, 1.73], [12.09, 5.35, 3.26], [2.29, 14.02, 10.27], [4.47, 4.22, 7.99], [8.7, 3.55, 2.25], [0.49, 3.13, 1.02], [3.03, 11.13, 12.38], [3.13, 0.59, 6.85], [3.08, 9.55, 1.34], [4.83, 4.54, 3.33], [10.76, 1.48, 4.51], [3.24, 6.75, 13.07], [9.89, 0.33, 10.17]], "Se": [[1.63, 1.45, 11.89], [6.6, 3.56, 6.67], [0.85, 14.53, 4.44], [9.27, 10.82, 5.87], [7.7, 7.06, 0.56], [7.56, 2.27, 9.99], [7.6, 2.0, 13.88], [2.37, 10.97, 7.81], [11.16, 1.63, 8.28], [1.22, 7.1, 7.86], [6.76, 12.85, 1.05], [10.03, 1.32, 2.03], [0.42, 8.65, 4.38], [2.68, 3.1, 6.08], [12.16, 13.36, 10.36], [13.05, 9.51, 7.64], [14.34, 6.03, 1.8], [12.83, 5.82, 5.9], [6.3, 2.0, 3.05], [11.55, 13.6, 14.31], [9.81, 4.56, 8.79], [4.87, 4.51, 0.76], [0.08, 0.56, 8.05], [9.67, 7.98, 10.33], [4.44, 13.07, 11.4], [12.97, 2.83, 14.04], [3.2, 7.6, 10.53], [13.24, 8.52, 11.25], [11.02, 8.48, 13.95], [1.56, 8.58, 13.95], [0.65, 0.3, 0.78], [4.39, 6.44, 6.48], [1.25, 5.15, 12.55], [0.78, 12.17, 11.61], [4.23, 1.4, 9.05], [4.0, 0.91, 14.54], [9.88, 11.85, 2.28], [5.93, 10.57, 6.44], [8.24, 7.36, 6.71], [13.89, 11.74, 2.56], [5.37, 14.51, 5.71], [4.81, 3.89, 12.03], [11.98, 5.1, 11.58], [8.79, 0.26, 5.64], [10.64, 7.59, 3.24], [2.63, 12.08, 0.33], [14.26, 4.11, 8.93], [3.51, 6.99, 2.72], [5.05, 9.21, 14.24], [13.89, 2.77, 3.28], [3.09, 11.58, 4.15], [8.89, 12.19, 12.11], [9.6, 3.85, 4.69], [6.37, 9.9, 11.02], [10.77, 4.88, 0.67], [7.44, 13.27, 8.76]]}}, "density": {"method": "The volume that VASP's r²SCAN+rVV10 gave after the learned potential's quench.", "known_error": "It was about 4% under the measured density in 32 chalcogenide glasses and films.", "g_per_cm3": 4.9}, "thermal_conductivity": {"method": "Calculated by the harmonic theory of Allen and Feldman, in r²SCAN+rVV10 without spin, by our plane-wave PAW DFT code. That relaxed the cell's atoms again at its volume, to 0.003 eV/Å, and found its force constants by perturbation theory, at 300 eV and Γ. They were interpolated to 4×4×4 wavevectors, with the long-ranged forces of the Born charges. A mode's diffusivity sums its couplings to the others by the heat flux, and we gave that sum's delta function a Gaussian's standard deviation of 0.35 meV, which is four spacings of the lower half of the modes. The modes have Bose–Einstein statistics, and the structure is frozen at every temperature. Anharmonicity, the long free paths of sound waves, any electrons' heat and a film's interfaces are left out.", "known_error": "It usually reads low, and it failed its check on changes. For about 35 chalcogenide glasses and films at room temperature, it gave a median of about 0.75 of the measured value, and 0.6 to 1.15 for eight in ten. Most bulk selenides read about 0.7, as did Ge₂Sb₂Te₅, the best-measured film, while one laboratory's films and two Te-rich glasses mostly read high. It followed the changes among bulk Ge–Ga–Se glasses, but among like tellurides it did worse than assuming none. Other temperatures are unchecked, and many such glasses soften or crystallise below 600 K.", "at_300_k_w_per_m_k": 0.165, "along_x_y_and_z_at_300_k_w_per_m_k": [0.176, 0.173, 0.146], "by_temperature_w_per_m_k": {"100 K": 0.146, "150 K": 0.157, "200 K": 0.161, "250 K": 0.164, "300 K": 0.165, "400 K": 0.166, "500 K": 0.167, "600 K": 0.167}}, "dielectric_response": {"method": "Perturbation theory in r²SCAN+rVV10 by our DFT code, on one shifted k-point, with the ions' part from the harmonic modes at Γ. One soft mode can dominate that part in a cell.", "known_error": "These weren't checked against measurements, and defect levels in a quenched cell's gap can inflate them. In 99 chalcogenide cells the electronic constant was a median 6% above that of a method in VASP, and the static one 9%.", "electronic_dielectric_constant": 9.22, "static_dielectric_constant": 24.2, "mean_born_charges_e": {"Ge": 2.42, "S": -1.97, "Sb": 3.16, "Se": -1.96}}, "run_times": ["r²SCAN+rVV10 relaxation, perturbation theory with a field and Allen–Feldman sums in our DFT code (100 atoms): 1,068 s on 16 vCPUs (AMD EPYC)."]}